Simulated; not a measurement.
{"step": "Hf(N(CH3)2)2N* + H* → Hf(N(CH3)2)N* + HN(CH3)2*", "face": "HfN(100)", "about": "Part of a network of reactions for the thermal atomic layer deposition of HfN on itself. The slab was cut from the crystal at rev-vdW-DF2's lattice (a = 4.529 Å), and is 6.9 Å thick, with its lowest 50% of atoms held and Hf and N outermost. In rev-vdW-DF2 it had the lowest surface energy of 6 endings with the film's own formula, of 6 low-index faces that aren't polar, each in its smallest cell. In rev-vdW-DF2's tests of this slab with Cl, CO and an adatom, a finer k-mesh than the energies' moved an energy of adsorption by up to 0.02 eV (1.1%), a wider cell (where the site was the same) by 0.01 eV (0.6%), and more held layers by 0.07 eV (3.0%), where the percentages are of those energies' mean size. Its low work function can bring the program's warning of density in the vacuum, but 7.5 Å more vacuum moved the energies of NH₃, NH₂ and Br by at most 0.001 eV (0.1% of their binding). Vibrations are taken on a rigid slab, so by the reduced mass the stretch of a bond to one of its N, other than H's, can be a quarter or more too low.", "method": "Plane-wave PAW DFT in our DFT code. rev-vdW-DF2 made the structures and vibrations, from starts that learned potentials proposed, and r²SCAN+rVV10, optB88-vdW and RPBE are single points on those structures. optB88-vdW is close kin to rev-vdW-DF2, so their agreement shows little, and RPBE has no dispersion, so it binds large fragments too weakly. A star marks what is adsorbed. Each fragment is alone in its cell on a clean face, where a film that grows is crowded and rough. Energies are electronic, with no zero-point energy unless they say so. The slab is Hf40N40, with its lowest 40 atoms held, in a cell of 1.03 nm² by 25 Å, with a dipole correction. Its k-mesh is 2×2 shifted for structures and 3×3 for energies, which are extrapolated from a Gaussian smearing of 0.2 eV. Each energy had a search for lower electronic states. rev-vdW-DF2's also tested for a magnet, and the other methods have spin only where it found one. Wavenumbers are with the slab held still, so by the reduced mass the stretch of a bond to one of its atoms is too low, by up to about half where that atom is much the lighter. Reactants and products are each at their lowest found, and apart, from runs that aren't among those timed here. Atoms count as bonded within 1.22 times the sum of their covalent radii plus 0.1 Å, and hollows of different stacking aren't told apart.", "search": "The learned potential PET-MAD began 18 scans and 40 guesses with the bonds half made, and refined the lowest. Another learned potential climbed from 32 copies of the lowest tops. DFT tried 1 of the lowest paths, and a lower one may exist. Moves between sites and conformers are taken to be faster than the step. One calculator jumped between all these structures, which is the likely cause of any warning on its trajectory's energy.", "known_errors": ["Against 15 barriers of small molecules on Ru, Rh, Ir and NiAl, derived from measurements (three are those of functionals that match molecular beams, one of them RPBE), the mean absolute error was 0.41 eV (46% of the mean size) in rev-vdW-DF2, 0.50 (55%) in r²SCAN+rVV10, 0.35 (39%) in optB88-vdW and 0.16 (18%) in RPBE. On average rev-vdW-DF2 put the 7 from the gas 0.56 eV (77%) too low, the 5 splittings on the surface 0.29 eV (31%) too low and the 3 recombinations 0.28 eV (22%) too high. In rev-vdW-DF2, 29 differences between them of over 0.2 eV (0.87 on average) were 58% off, and 86% had the right sign. So rev-vdW-DF2 missed our pass mark (0.2 eV and 25%, with differences under 50% off and 85% right in sign). RPBE met it. Trends between faces are barely tested. No measured case had a halogen, a precursor or a large ligand, or was on Mo or a silicide.", "In all 26 whole reactions that were checked against tabulated enthalpies (of metal halides, carbonyls and RuO₄), all four methods put the way from the gaseous precursor to the film too far uphill, by a mean 1.6 to 1.9 eV a molecule (47% to 57% of the mean size). Their spread doesn't show this error, and how it's shared among the steps is unknown.", "A random 162 steps were searched again on PET-MAD alone, about three times as hard and from another seed. In rev-vdW-DF2 its top was over 0.1 eV lower (about 14% of a typical barrier) in 24, and that much higher in 11. Only 10 of the lower ones were converged saddles that lead to the products, and those were at most 0.5 eV lower.", "As a test of the program alone, VASP made r²SCAN+rVV10 single points on the same structures for 1099 steps of smaller fragments without spin. Its barriers differed from our DFT code's by a mean 0.004 eV (0.6% of their mean size), and by at most 0.03."], "outcome": "The top is a saddle that was converged on DFT's forces, with a negative curvature along its mode. DFT relaxations from its two sides gave the structures before and after it. Those could stop at 0.05 eV/Å, so either may be a shelf and no true minimum. It's the highest point of a path of several stages, not all of which DFT followed.", "top_above_the_reactants_eV": {"rev-vdW-DF2": 2.4, "r²SCAN+rVV10": 2.74, "optB88-vdW": 2.6, "RPBE": 2.56, "range": "0.34 eV, 13% of their mean size (0.34 eV without RPBE)"}, "reaction_energy_eV": {"rev-vdW-DF2": 1.51, "r²SCAN+rVV10": 1.78, "optB88-vdW": 1.64, "RPBE": 1.4, "range": "0.38 eV, 24% of their mean size (0.27 eV without RPBE)", "signs": "agree"}, "rates": {"about": "By transition-state theory, at kT/h over the highest in free energy of the top and the two sides, with no tunnelling, diffusion or count of equivalent paths. Where two fragments meet, a constant is per site, and is to be multiplied by both coverages. The adsorbate's atoms vibrate harmonically on a rigid slab, with imaginary modes and those under 50 cm⁻¹ raised to that, which understates the entropy of what is loosely bound.", "°C": [200, 300, 400], "forward": {"rev-vdW-DF2_zero_point_change_to_the_top_eV": 0.03, "rev-vdW-DF2_prefactor_over_the_top_at_300_°C_per_s": "1.0e+13", "log10_rate_constant_per_s": {"rev-vdW-DF2": [-12.9, -8.3, -5.2], "r²SCAN+rVV10": [-16.6, -11.4, -7.7], "optB88-vdW": [-15.1, -10.1, -6.7], "RPBE": [-14.6, -9.7, -6.3], "range": [3.7, 3.1, 2.5], "range_without_RPBE": [3.7, 3.1, 2.5]}}, "backward": {"rev-vdW-DF2_zero_point_change_to_the_top_eV": -0.16, "rev-vdW-DF2_prefactor_over_the_top_at_300_°C_per_s": "1.0e+12", "log10_rate_constant_per_s": {"rev-vdW-DF2": [4.3, 5.7, 6.7], "r²SCAN+rVV10": [3.4, 4.9, 6.0], "optB88-vdW": [3.5, 5.0, 6.1], "RPBE": [1.4, 3.3, 4.6], "range": [2.9, 2.4, 2.1], "range_without_RPBE": [0.9, 0.8, 0.7]}}}, "in_rev-vdW-DF2": {"apart": {"Hf(N(CH3)2)2N*": "Hf to 4 Hf and 1 N; N to 1 Hf (×3)", "H*": "H to 1 Hf", "Hf(N(CH3)2)N*": "Hf to 4 Hf and 1 N; N to 1 Hf (×2)", "HN(CH3)2*": "N to 1 Hf"}, "along_the_path": {"before": {"eV_against_the_top_on_the_structures_mesh": -0.83, "parting_Hf1–N15_Å": 2.25, "forming_N15–H21_Å": 2.75, "bonded": "Hf to 4 Hf and 1 N; N to 1 Hf (×3); H to 1 N"}, "top": {"eV_against_the_top_on_the_structures_mesh": 0.0, "parting_Hf1–N15_Å": 2.55, "forming_N15–H21_Å": 1.41, "bonded": "Hf to 4 Hf and 1 N; N to 1 Hf (×3); H to 1 Hf"}, "after": {"eV_against_the_top_on_the_structures_mesh": -1.17, "parting_Hf1–N15_Å": 2.34, "forming_N15–H21_Å": 1.04, "bonded": "Hf to 4 Hf and 1 N; N to 1 Hf (×2)"}}, "at_the_top": {"bonds_to_the_slab_Å": {"Hf1–N(s)": [2.11], "Hf1–Hf(s)": [3.0, 3.11, 3.22, 3.31], "N6–Hf(s)": [2.37], "N15–Hf(s)": [2.42], "N20–Hf(s)": [2.02], "H21–Hf(s)": [2.04]}, "own_bonds_Å": {"Hf1–N6": 2.24, "C2–N6": 1.48, "N6–C7": 1.47, "Hf1–N15": 2.55, "C11–N15": 1.48, "N15–C16": 1.48, "Hf1–N20": 1.88}, "bader_charge_e": -0.59, "bader_charges_e": {"Hf1": 1.77, "C2": 0.3, "N6": -1.21, "C7": 0.3, "C11": 0.28, "N15": -1.15, "C16": 0.27, "N20": -1.4}, "work_function_eV": {"clean": 2.87, "with_it": 2.71}, "d_band_centre_of_the_bonded_atoms_when_clean_eV": 1.44, "largest_move_of_a_slab_atom_Å": 0.3, "wavenumbers_cm-1": "1417i 74 92 98 108 127 144 151 163 170 188 228 233 238 241 244 265 275 279 354 374 452 482 575 732 884 903 1010 1023 1054 1074 1093 1096 1118 1120 1194 1202 1215 1373 1375 1397 1401 1410 1418 1426 1431 1436 1438 1448 1451 1598 2815 2820 2832 2867 2871 2887 2922 2943 2978 2994 3003 3033", "structure_Å": "Hf1 0.00 0.00 2.12; C2 -2.17 2.19 2.97; H3 -3.17 2.63 2.78; H4 -1.39 2.86 2.58; H5 -2.05 2.14 4.07; N6 -2.05 0.85 2.36; C7 -3.08 0.00 2.96; H8 -4.10 0.39 2.75; H9 -3.02 -1.03 2.57; H10 -2.99 -0.03 4.07; C11 3.13 -0.40 3.03; H12 2.71 -0.14 4.02; H13 3.29 0.55 2.48; H14 4.10 -0.91 3.21; N15 2.21 -1.26 2.26; C16 1.99 -2.52 3.00; H17 2.93 -3.11 3.08; H18 1.64 -2.33 4.03; H19 1.23 -3.13 2.48; N20 0.85 1.68 2.13; H21 3.15 -1.71 1.31; Hf(s) 1.87 -1.06 -0.13; Hf(s) -1.21 -2.14 -0.10; Hf(s) 0.91 2.07 0.15; Hf(s) -2.21 0.99 0.00; N(s) -0.15 -0.02 0.01"}}, "run_times": ["a search for a fragment's poses with the learned potential PET-MAD (100 atoms): 471 s on 16 vCPUs (Intel Xeon).", "a search for a step's saddles with the learned potential PET-MAD (101 atoms): 2,349 s on 16 vCPUs (Intel Xeon).", "rev-vdW-DF2 search for a saddle and its ends in our DFT code, with the learned potential PET-MAD choosing the steps (101 atoms): 1,264 s on 16 vCPUs (Intel Xeon).", "rev-vdW-DF2 relaxation of a slab in our DFT code (80 atoms): 41 s on 16 vCPUs (AMD EPYC).", "rev-vdW-DF2 single point on a slab in our DFT code, with a search for lower electronic states, 3 runs (80 to 101 atoms): 50 to 884 s each on 16 vCPUs (AMD EPYC, Intel Xeon).", "r²SCAN+rVV10 single point on a slab in our DFT code, with a search for lower electronic states, 2 runs (80 to 101 atoms): 185 to 594 s each on 16 vCPUs (AMD EPYC, Intel Xeon).", "optB88-vdW single point on a slab in our DFT code, with a search for lower electronic states, 2 runs (80 to 101 atoms): 68 to 169 s each on 16 vCPUs (AMD EPYC).", "RPBE single point on a slab in our DFT code, with a search for lower electronic states, 2 runs (80 to 101 atoms): 60 to 66 s each on 16 vCPUs (AMD EPYC).", "searches for saddles and their ends with a learned potential, and not DFT (101 atoms): 25 s on one shared H100.", "rev-vdW-DF2 force constants of an adsorbate by finite differences in our DFT code, 4 runs (101 atoms): 613 to 990 s each on 16 vCPUs (AMD EPYC, Intel Xeon)."]}